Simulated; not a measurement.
{"formula": "Co4Ni8Rh", "space_group": "C2/m", "property": "magnetic ground state among collinear orders", "method": {"name": "r²SCAN", "program": "dft", "known_error": "On metals of V to Ni other than oxides and halides in our tests, it told rightly whether a magnet has a net moment or is an antiferromagnet in 82 of 96, made strong magnets' net moments 14% too large on average, and gave moments to 13 of 22 that have no magnetic order. Its competing phases and elements may have used any of our builds. Put on one zero, their energies agreed within 0.13 meV per atom in nine of ten, but about one magnetic run in fifty ended in another state."}, "notes": ["The moments are spins alone, and a site's is that within a sphere whose radius is about 0.4 of its atom's shortest bond.", "A label such as Co1 counts that element's sites, in the structure's order.", "Moments that are too large can reverse the polarisation's sign, as they do in iron.", "r²SCAN puts the magnetic metals Cr, Fe and Co too low in energy beside many of their compounds, so one that has been made can seem unstable, most of all where that element is among its competing phases.", "In our tests r²SCAN made most magnetic metals' net moments too large, a few by over half. A weak moment can be several times too large, and even a large one may not be real."], "caution": "Some of these results are doubtful; see the notes after them.", "structure": {"cell": {"a": 7.916, "b": 3.471, "c": 10.355, "beta": 94.21}, "sites": [["Co", "4i", 0.1565, 0, 0.5368], ["Co", "4i", 0.3845, 0, 0.8399], ["Ni", "4i", 0.0806, 0, 0.7649], ["Ni", "4i", 0.2294, 0, 0.3115], ["Ni", "4i", 0.3047, 0, 0.0817], ["Ni", "4i", 0.4624, 0, 0.6139], ["Rh", "2a", 0, 0, 0]], "relaxed_in": "r²SCAN", "starting_structure": "a calculated one from the Alexandria database"}, "values": {"magnetic_order": "ferromagnetic", "kind_of_order_is_decided_in_this_method": true, "net_moment_μB_per_formula_unit": 14.44, "magnetisation_T": 1.19, "site_moments_μB": {"Co1": 2.02, "Co2": 2.04, "Ni1": 0.83, "Ni2": 0.8, "Ni3": 0.85, "Ni4": 0.78, "Rh": 0.88}, "spin_polarisation_at_fermi_level_percent": -69, "list_of_orders": [{"order": "parallel spins", "energy_meV_per_magnetic_atom": 0}, {"order": "spins opposed in all of the Co1–Co1 pairs at 2.44 Å, none of the Co2–Ni4 pairs at 2.46 Å, none of the Ni1–Ni4 pairs at 2.47 Å and none of the Ni3–Ni3 pairs at 2.53 Å", "energy_meV_per_magnetic_atom": 74}, {"order": "spins opposed in none of the Co1–Co1 pairs at 2.44 Å, all of the Co2–Ni4 pairs at 2.46 Å, all of the Ni1–Ni4 pairs at 2.47 Å and none of the Ni3–Ni3 pairs at 2.53 Å (0.3 to 0.8 μB on Ni)", "energy_meV_per_magnetic_atom": 83}]}, "ground_state": {"method": "r²SCAN", "program": "dft", "energy_above_hull_meV_per_atom": 24}, "notes_on_the_results": {"notes": ["By their coarse meshes of k-points, the list's energies can be several meV off.", "The polarisation is averaged over about 0.1 eV, and is negative since it favours the minority spin.", "This is the lowest state found from 56 collinear starts. The list's distances and energies, per Co or Ni atom, are from rougher runs with fewer k-points, on the structure relaxed from parallel spins. With the two compared states relaxed and with the full k-points, the best other state lies 69 meV per Co or Ni atom higher. The list leaves out further states, from +110 up.", "The ground state leaves out spin–orbit coupling, which is strong on Rh, and can change or remove the moments, and with them the order and any gap."]}}